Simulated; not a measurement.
{"formula": "Ag2MgSiTe4", "space_group": "I-42m", "property": "point defect", "of": {"defect": "Ag vacancy"}, "method": {"name": "DD-RSH-CAM supercell at one k-point, with the atoms held where r²SCAN+rVV10 left them after a search in PBEsol, and corrected for its size", "program": "VASP 6.6.1, with our DFT code for the band gap and the permittivities, and pydefect 0.10.1 for the correction"}, "notes": ["Charges from +1 to −1 were calculated, in a supercell of 48 atoms whose images lie 11.7 Å apart. There, at one mean-value k-point, away from Γ, VASP relaxed six defect structures with PBEsol, and then, with r²SCAN+rVV10, the best at each charge that the defect held. A relaxation stops, often at its first step in the second functional, once it is predicted to gain under 4 meV more in the first or 8 meV in the second, and that gain is counted. One that runs out of steps may have up to 50 meV left. The size correction (after Kumagai and Oba) uses a static permittivity of 9.8 to 9.9 by axis.", "The remaining notes are on the crystal's structure and ground state.", "r²SCAN+rVV10 puts Cu's and Ag's filled d levels too high, so such a compound's gap is typically 0.6 to 1.1 eV too narrow, and can close.", "With spin–orbit coupling a gap in r²SCAN+rVV10 is usually too narrow, so it needn't be nearer the real one than the gap without."], "caution": "Some of these results are doubtful; see the notes after them.", "values": {"stable_charges": null, "transition_levels": null}, "structure": {"cell": {"a": 6.27, "c": 12.535}, "sites": [["Ag", "4d", 0, 0.5, 0.25], ["Mg", "2a", 0, 0, 0], ["Si", "2b", 0, 0, 0.5], ["Te", "8i", 0.2297, 0.2297, 0.3799]], "relaxed_in": "r²SCAN+rVV10", "starting_structure": "a calculated one, made by putting other elements into a structure from the Materials Project or the Crystallography Open Database and relaxing it with the learned potential PET-OMat"}, "ground_state": {"method": "r²SCAN+rVV10", "program": "our DFT code", "energy_above_hull_meV_per_atom": 30, "magnetic_order": "none"}, "notes_on_the_results": {"notes": ["VASP then ran DD-RSH-CAM on two of the defect's structures and on the perfect cell, with the atoms held. Those are the states that were stable in r²SCAN or might become so, and the hybrid hasn't tested any other charge. The valence-band top is the perfect cell's highest level, moved by r²SCAN's step from its k-point to the true top, and the gap of 1.7 eV is DD-RSH-CAM's by our DFT code. These values leave out spin–orbit coupling, which narrows the ground state's gap by 0.18 eV. DD-RSH-CAM's share of exact exchange falls from 100% at short range to 12% at long range, which is the inverse of the crystal's electronic permittivity, and is half way between at 0.4 Å.", "Its levels in DD-RSH-CAM aren't settled, since at a charge of 0 a carrier has a wide orbital, which in so small a cell gains up to 0.2 eV too much by exchange with itself.", "Counting from the valence-band top, the study from r²SCAN+rVV10's energies, in HSE06's gap of 1.4 eV, has (0/−1) shallow, about 0.073 eV from the valence-band top by a hydrogen-like model.", "These further numbers aren't settled. By DD-RSH-CAM's own states, at 0 and −1, (0/−1) lies 0.22 eV above the valence-band top. The energy of so spread a hole depends on the cell. At its one k-point, the perfect crystal's highest filled level lies 0.09 eV below the valence-band top, and the hole gains up to 0.20 eV by exchange with itself."], "on_the_method": {"known_error": "This sort of defect wasn't checked systematically, but donors' levels deeper than 0.1 eV were 0.4 eV from measured ones on average, and anion vacancies' 0.2 eV."}}, "run_times": {"this_property": ["Our DFT code, r²SCAN DFPT permittivity and Born charges with their ground state (8 atoms, 5×5×5 k-mesh, further k-points of its own for the field's response): 1.8 min on 4 vCPUs (Intel Xeon 6975P-C).", "Our DFT code, RPA@r²SCAN dielectric matrix at one q-point with its ground state (8 atoms, 4 k-points, 1,028 empty bands, 150 eV screening cutoff): 34 s on 16 vCPUs (AMD EPYC).", "Our DFT code, DD-RSH-CAM single point (8 atoms, 75 k-points): 72 s on 16 vCPUs (AMD EPYC).", "Our DFT code, DD-RSH-CAM's screened stand-in single point with band energies (8 atoms, 75 k-points, bands at 2 k-points): 1.8 min on 16 vCPUs (AMD EPYC).", "Our DFT code, r²SCAN single point, 2 runs (8 atoms): 10 s (36 k-points) and 12 s (147 k-points) on 4 vCPUs (AMD EPYC).", "Our DFT code, r²SCAN single point with band energies, 2 runs (8 atoms, 36 k-points): 12 s (bands at 17 k-points) and 16 s (bands at 39 k-points) on 4 vCPUs (AMD EPYC).", "Our DFT code, HSE06 single point with band energies (8 atoms, 75 k-points, bands at 3 k-points): 78 s on 16 vCPUs (AMD EPYC).", "Our DFT code, r²SCAN single point with band energies (8 atoms, 75 k-points, bands at 4 k-points): 12 s on 4 vCPUs (Intel Xeon Platinum 8488C).", "Our DFT code, r²SCAN DFPT Γ-point phonons, permittivity and Born charges with their ground state (8 atoms, 5×5×5 k-mesh, 7×7×7 k-mesh for the density and further k-points of its own for the field's response): 4.6 min on 4 vCPUs (Intel Xeon 6975P-C).", "pydefect, finite-size charge corrections, 6 runs: 2 to 3 s each on 4 vCPUs, summing to 14 s.", "Its runs, timed or not, include those on the perfect crystal, and the semilocal search for the defect's structures."]}}